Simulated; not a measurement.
{"formula": "Be2(AsO4)(OH)·2H2O", "space_group": "P2_1/c", "property": "refractive index and optical absorption", "method": {"name": "r²SCAN+rVV10 by independent particles, moved to HSE06's gap, without excitons, local fields, phonons or spin–orbit coupling", "program": "dft", "known_error": "In our tests on 54 crystals with direct gaps over 1.2 eV, it missed the refractive index measured below the gap by 3% on average, while Abbe numbers were about a quarter too high, and absorption near the edge was often only half the measured."}, "notes": ["Local fields would lower the index and the absorption most for light polarised perpendicular to its layers. In our tests on four layered semiconductors, that index less the one within the layers was 0.2 to 0.6 too high, so a large birefringence may be half the real one, and a small one many times too small or of the wrong sign.", "The onsets share the error of HSE06's gap. In our tests on 19 crystals other than halides to which it gave over 6 eV, HSE06 missed the measured gap, mostly an edge of absorption, by 0.65 eV on average, and was usually too narrow.", "The remaining notes are on the crystal's structure and ground state.", "The gap in r²SCAN+rVV10 is typically 20 to 30% too narrow, by our tests."], "values": {"refractive_index_at_long_wavelengths": 1.54, "electronic_permittivity": 2.37, "refractive_index_at_589_nm": 1.55, "refractive_index_at_589_nm_by_polarisation": {"at 20° from c": 1.53, "along b": 1.55, "at 47° from a": 1.56}, "birefringence_at_long_wavelengths": 0.029, "birefringence_at_589_nm": 0.03, "abbe_number": 73, "onset_of_direct_absorption_at_1_per_μm_eV": 7.26, "onset_above_band_gap_eV": 0.51, "onset_of_direct_absorption_at_10_per_μm_eV": 7.74, "direct_absorption_at_589_nm_per_μm": 0, "efficiency_of_an_ideal_solar_cell_0.5_μm_thick_by_direct_absorption_percent": 0.0}, "structure": {"cell": {"a": 6.441, "b": 11.032, "c": 9.048, "beta": 117.18}, "sites": [["Be", "4e", 0.0806, 0.1949, 0.0515], ["Be", "4e", 0.3195, 0.0774, 0.6257], ["H", "4e", 0.2059, 0.0189, 0.9858], ["H", "4e", 0.2177, 0.1891, 0.7785], ["H", "4e", 0.3008, 0.6585, 0.759], ["H", "4e", 0.3186, 0.5422, 0.8691], ["H", "4e", 0.4258, 0.0854, 0.1246], ["As", "4e", 0.0771, 0.6153, 0.2057], ["O", "4e", 0.0793, 0.7425, 0.6387], ["O", "4e", 0.086, 0.6171, 0.3945], ["O", "4e", 0.1693, 0.0456, 0.4292], ["O", "4e", 0.222, 0.1969, 0.6738], ["O", "4e", 0.2683, 0.1001, 0.0307], ["O", "4e", 0.319, 0.5403, 0.2326], ["O", "4e", 0.4114, 0.5993, 0.8383]], "relaxed_in": "r²SCAN+rVV10", "starting_structure": "a measured one from the Crystallography Open Database"}, "ground_state": {"method": "r²SCAN+rVV10", "program": "dft", "energy_above_hull_meV_per_atom": 0, "magnetic_order": "none"}, "notes_on_the_results": {"notes": ["Every transition is moved up by 1.39 eV, which makes the least direct gap 6.81 eV, as in HSE06. The band gap in HSE06 is 6.75 eV, and without phonons nothing is absorbed between the two.", "The transition across r²SCAN+rVV10's least direct gap, at Γ, is weak: its Kane energy 2|p|²/m is 0.07 eV, as a mean over polarisations. That is summed over the 2 transitions within about 0.03 eV of the lowest. The first transition at that point whose mean Kane energy is 1 eV or more lies 0.75 eV higher.", "Direct absorption that is under 1 per μm, but can still matter in a thick piece, begins at the least direct gap of 6.81 eV.", "Some polarisation reaches 1 per μm at 7.19 eV, and at 7.30 eV all of them do, a spread of 0.12 eV. The first polarisation lies at 10° from c and the last at 24° from a, 49° apart.", "Up to 14 eV, the mean ε₂, smoothed by 0.1 eV, has peaks of 1.4 at 8.9 eV and 2.2 at 12.0 eV."]}, "run_times": {"this_property": ["HSE06 single point with band energies (60 atoms, 12 k-points, bands at 7 k-points): 32 s on 16 vCPUs (AMD EPYC).", "r²SCAN+rVV10 single point with independent-particle optics (60 atoms, 36 k-points, 18-point k-mesh for the optics, 273 bands, k·p interpolation between the k-points): 51 s on 16 vCPUs (AMD EPYC).", "r²SCAN+rVV10 single point with independent-particle optics (60 atoms, 36 k-points, 1 k-point for the optics, 96 empty bands): 29 s on 16 vCPUs (AMD EPYC).", "Together these used 30 vCPU-minutes."]}}